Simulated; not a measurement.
{"formula": "Ti3Pd4Sb4", "space_group": "I-42m", "property": "Seebeck coefficient against doping and temperature", "of": {"carriers": "holes"}, "method": {"name": "Boltzmann equation at a constant relaxation time, on HSE06's bands with spin–orbit coupling, as our own script fitted them to its levels and r²SCAN's", "program": "The DFT code and BoltzTraP2 26.3.1", "known_error": "In our tests on 16 doped crystals with gaps under 1 eV in r²SCAN, it missed 66 measured coefficients by 20 μV/K in the median, and nine in ten by under 70."}, "notes": ["BoltzTraP2 interpolated the bands from 197 k-points that symmetry leaves distinct, and misses further points near the edges by about 1 meV.", "In an intermetallic compound of a transition metal, HSE06 can make the gap far too wide.", "Each mass is that of one parabolic band with as many holes and the same conductivity or Seebeck coefficient. Those are of the holes alone, and count the undoped crystal's own among them.", "The values without an axis are for grains of all orientations side by side.", "While one sign of carrier conducts, the coefficient depends on how the relaxation time changes with energy, and not on its length. The second set of values has scattering in proportion to the density of states, which in doped crystals missed measurements by more, nearly always falling short, and sometimes had the wrong sign.", "Doping only moves the Fermi level in the static crystal's bands, which is crude at 10²¹ per cm³. Phonon drag and polarons are left out, and whether the crystal can be so doped or so heated isn't calculated."], "caution": "Some of these results are doubtful; see the notes after them.", "structure": {"cell": {"a": 6.179, "c": 12.173}, "sites": [["Ti", "2a", 0, 0, 0], ["Ti", "4d", 0, 0.5, 0.25], ["Pd", "8i", 0.2358, 0.2358, 0.1293], ["Sb", "4c", 0, 0.5, 0], ["Sb", "4e", 0, 0, 0.2635]], "relaxed_in": "r²SCAN", "starting_structure": "a calculated one from the Open Quantum Materials Database"}, "values": {"seebeck_coefficient_microvolt_per_K": null}, "ground_state": {"method": "r²SCAN", "program": "dft", "energy_above_hull_meV_per_atom": 0, "magnetic_order": "none"}, "notes_on_the_results": {"notes": ["The fit to HSE06's levels misses by more than our check allows. So the figures are only a guide, and aren't counted as this crystal's values.", "The bands are r²SCAN's, corrected by a fit to HSE06's own levels at 59 k-points. Near the edges the fit misses a point that is left out of it by about 31 meV, on average.", "The bands have a gap of 0.94 eV, against a gap of 0.72 eV in r²SCAN with spin–orbit coupling. HSE06 was made self-consistent on a thin k-mesh, which can widen a narrow gap by about 0.05 eV.", "Within 0.3 eV of their top, the valence bands have maxima at the zone-boundary point k = (0.5, 0.5, 0) (one valley), at Γ (one valley, 0.03 eV lower), at Γ (one valley, 0.05 eV lower) and at Γ (one valley, 0.17 eV lower). Here k is in the reciprocal axes of the conventional cell. Near the conduction band's bottom the fit misses one of HSE06's own levels by 102 meV. Valleys with a barrier of under 15 meV between them count as one.", "The undoped crystal's own electrons and holes change the coefficient by 10 μV/K or more up to 10¹⁹ per cm³ at 900 K, and the second set's often at heavier doping and lower temperature too. Those values hang on the gap, and on giving electrons and holes the same relaxation time.", "The undoped values hang on the gap, and the coefficient above all on the assumption that electrons and holes have the same relaxation time. At 600 and 900 K the two sets disagree even in its sign, so the bands alone don't settle it. At 600 K they hold only for a perfect crystal, since a real one's defects can outnumber so few carriers. At 300 K the gap is too wide for the sums to give them.", "The highest power factor is sought among the dopings of 10¹⁷ to 10²¹ per cm³ that give the coefficient the carriers' own sign, and leave the Fermi level within 0.5 eV of the gap. At 900 K it is still rising at one of those limits.", "The remaining notes are on the crystal's structure and ground state.", "Without spin–orbit coupling, a narrow gap in r²SCAN of a compound of Sb, Te, Hg or Tl can be too wide as well as too narrow."]}, "run_times": {"this_property": ["r²SCAN+SOC single point with band energies, 7 runs (11 atoms, 75 k-points): from 17 s (bands at 8 k-points) to 76 s (bands at 62 k-points) on 16 vCPUs (Intel Xeon), summing to 4.8 min.", "Gaussian-process model of a hybrid's correction to the bands, 5 runs: 1 to 2 s each on 4 vCPUs (AMD EPYC), summing to 7 s.", "HSE06+SOC single point with band energies, 5 runs (11 atoms, 16 k-points, light settings): from 2.7 min to 6.7 min (both of those: bands at 12 k-points) on 16 vCPUs (Intel Xeon), summing to 23 min.", "BoltzTraP2, band interpolation and Boltzmann transport (11 atoms, 32 bands, 197 irreducible k-points): 6 s on 4 vCPUs (AMD EPYC).", "BoltzTraP2, band interpolation and search for valleys (11 atoms, 32 bands, 197 irreducible k-points): 2 s on 4 vCPUs (AMD EPYC).", "Together these used 7.5 vCPU-hours."]}}